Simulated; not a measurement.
{"formula": "RbMn3O8", "space_group": "C2/m", "property": "refractive index and optical absorption", "method": {"name": "r²SCAN+U by independent particles, moved to HSE06's gap, without excitons, local fields, phonons or spin–orbit coupling", "program": "dft", "known_error": "We have no test on magnets, and in our tests on 54 other crystals with direct gaps over 1.2 eV, it missed the refractive index measured below the gap by 3% on average."}, "notes": ["HSE06 can hold up moments and open a false gap in a compound that is really a metal, as many with one d electron or a mixed valence are.", "The onsets share the error of HSE06's gap. In our tests on 44 magnetic insulators of 3d metals, HSE06 missed the measured gap, mostly an edge of absorption, by 0.7 eV on average, and was usually too wide.", "The remaining notes are on the crystal's structure and ground state.", "In our tests on oxides, the gap in r²SCAN with a U missed measured ones by 0.5 eV on average, and was about as often too wide as too narrow.", "r²SCAN+U can choose the wrong magnetic order, or give one to a crystal that really has none."], "caution": "Some of these results are doubtful; see the notes after them.", "structure": {"cell": {"a": 8.045, "b": 5.423, "c": 8.048, "beta": 99.07}, "sites": [["Rb", "2a", 0, 0, 0], ["Mn", "2c", 0, 0, 0.5], ["Mn", "4i", 0.3921, 0, 0.6912], ["O", "4i", 0.2355, 0, 0.5257], ["O", "4i", 0.3244, 0, 0.8675], ["O", "8j", -0.0078, 0.2458, 0.3267]], "relaxed_in": "r²SCAN+U (U = 1.7 eV on Mn)", "starting_structure": "a guess, made by putting other elements into another crystal's structure, and relaxing or resizing it with learned potentials"}, "values": {"refractive_index_at_long_wavelengths": 3.16, "electronic_permittivity": 10.2, "refractive_index_at_589_nm": 2.39, "refractive_index_at_589_nm_by_polarisation": {"along b": 1.48, "at 49° from c": 2.69, "at 40° from a": 3.0}, "birefringence_at_long_wavelengths": 0.892, "birefringence_at_589_nm": 1.524, "abbe_number": null, "onset_of_direct_absorption_at_1_per_μm_eV": 0.96, "onset_above_band_gap_eV": 0.09, "onset_of_direct_absorption_at_10_per_μm_eV": 0.96, "direct_absorption_at_589_nm_per_μm": 16, "efficiency_of_an_ideal_solar_cell_0.5_μm_thick_by_direct_absorption_percent": 26.9}, "ground_state": {"method": "r²SCAN+U", "program": "dft", "energy_above_hull_meV_per_atom": 218, "magnetic_order": "antiferromagnetic", "kind_of_order_is_decided_in_this_method": false}, "notes_on_the_results": {"notes": ["Every transition is moved up by 0.81 eV, which makes the least direct gap 0.96 eV, as in HSE06. The band gap in HSE06 is 0.87 eV, and without phonons nothing is absorbed between the two.", "The transition across r²SCAN+U's least direct gap is forbidden or nearly so: its Kane energy 2|p|²/m is under 0.01 eV. No transition at that point up to 3.0 eV higher has a mean Kane energy of 1 eV. But absorption is strong just above that gap, so the transition across the least direct gap doesn't describe the edge.", "Up to 8 eV, the mean ε₂, smoothed by 0.1 eV, has 5 peaks, of which the lowest in energy and the most prominent are 17 at 1.1 eV, 6.0 at 1.9 eV, 5.4 at 2.3 eV and 6.2 at 4.9 eV.", "Light of 589 nm lies above the direct gap, so the index there is the real part of a complex one, which we haven't tested and which can change fast with the wavelength. The mean index doesn't rise from 656 nm to 486, where it is 3.12 and 1.54, so it has no Abbe number.", "The mean indices, the absorption, its onsets and the efficiency are from n and k averaged over the three principal polarisations, whose permittivities are the eigenvalues of the complex tensor. The electronic permittivity is the mean of those eigenvalues in the static limit, and so needn't be the mean index squared. At 589 nm the three polarisations have indices of 1.48, 2.74 and 2.96, and coefficients 4πk/λ of 38, 4.2 and 4.9 per μm. The principal polarisations aren't all linear here, so their indices differ from those of linear ones, which give the birefringence. Where the polarisations differ much, a real film or powder can be far from their mean, depending on its grains' size and orientation. Strong transitions at lower photon energies push at least one polarisation's ε₁ near or below zero there. Local fields and those transitions' lifetimes would move and weaken that resonance, so the values at this wavelength are only rough.", "Sunlight (AM1.5G) offers 52.1 mA/cm² above the band gap of 0.87 eV, of which a film 500 nm thick on a mirror, with no reflection at its front, absorbs 50.0 by direct transitions. With only the radiative loss of a perfect absorber with that gap, a film's efficiency would be 26.9%. That is as uncertain as the absorption near the edge.", "The shift exceeds the gap that it corrects, so the strength of the absorption near the edge is uncertain. Where that absorption is strong, the index is uncertain too, even at long wavelengths. In a magnet one shift for all transitions is crude, and those within an ion's own shell, which colour many such crystals, are missing. Its magnetic order, with its orbitals, has less symmetry than the given structure, and so adds to any difference between polarisations. Domains, or warmth, would average that part out.", "The remaining notes are on the crystal's structure and ground state.", "The magnetic order is undecided, since the lowest states are too close to rank with confidence.", "In its magnetic order, a distortion shifts atoms by up to 0.04 Å, which is averaged out in the structure that is given."]}, "run_times": {"this_property": ["HSE06 single point with band energies, 3 runs (48 atoms, 16 k-points, spin-polarised): from 70 s (bands at 5 k-points) to 83 s (bands at 7 k-points) on 32 vCPUs (AMD EPYC), summing to 3.8 min.", "PBEsol+U single point, 7 runs (48 atoms, 5 k-points, spin-polarised): 8 to 19 s each on 4 vCPUs (AMD EPYC), summing to 89 s.", "PBEsol+U search for the lowest filling of the orbitals (48 atoms, 5 k-points, spin-polarised, light settings): 2.7 min on 4 vCPUs (AMD EPYC).", "r²SCAN+U single point with independent-particle optics (48 atoms, 144 k-points, 410 bands, k·p interpolation between the k-points, spin-polarised): 16 min on 16 vCPUs (Intel Xeon).", "r²SCAN+U single point with independent-particle optics (48 atoms, 144 k-points, 1 k-point for the optics, 115 empty bands, spin-polarised): 10 min on 16 vCPUs (Intel Xeon).", "Together these used 9.2 vCPU-hours."]}}